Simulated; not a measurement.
{"formula": "Dy3FeGaS7", "space_group": "P6_3", "property": "lattice thermal conductivity", "of": {"temperature_K": 300}, "method": {"name": "the phonons' Boltzmann equation with three-phonon, four-phonon and isotope scattering but none by spins, and wave-like tunnelling between branches, on forces from r²SCAN", "program": "Our DFT code, phono3py 4.13 and FourPhonon 1.3, with our own scripts for the force constants", "known_error": "In our tests near 300 K, some in PBEsol, crystals that were too anharmonic for this method or had imaginary modes came out at 0.3 to 4 times the measured value."}, "notes": ["The forces are those of the antiferromagnetic state that was calculated, at 0 K. Heat that the spins carry is left out, and so is their scattering of phonons. That scattering would lower the lattice's part, above all where the spins are disordered. In our test at 300 K, MnF₂, MnO and MnTe, and NiO and Fe₂O₃ with a U, came out at 0.7 to 1.4 times their measured conductivities, but Cr₂O₃ at 3.4 times.", "Wavevectors q are in the reciprocal axes of the conventional cell.", "Our tests of these vibrations against measurement had no crystal with a partly filled 4f shell in the core.", "The remaining notes are on the crystal's structure and ground state.", "Dy is calculated as trivalent, with its 4f electrons held in the core, so their moment and levels are left out. Its PAW file is pslibrary's, regenerated with an added f projector that was set by agreement with VASP.", "r²SCAN can choose the wrong magnetic order, or give one to a crystal that really has none."], "caution": "Some of these results are doubtful; see the notes after them.", "structure": {"cell": {"a": 9.6, "c": 6.138}, "sites": [["Dy", "6c", 0.1547, 0.3774, 0], ["Fe", "2a", 0, 0, 0.1722], ["Ga", "2b", "1/3", "2/3", 0.5747], ["S", "2b", "1/3", "2/3", 0.2091], ["S", "6c", 0.0887, 0.5684, 0.7328], ["S", "6c", 0.1031, 0.2383, 0.4124]], "relaxed_in": "r²SCAN", "starting_structure": "a measured one from the Crystallography Open Database"}, "values": {"conductivity_W_per_m_K": null}, "ground_state": {"method": "r²SCAN", "program": "our DFT code", "energy_above_hull_meV_per_atom": 15, "magnetic_order_without_4f_moments": "antiferromagnetic", "kind_of_order_is_decided_in_this_method": false}, "notes_on_the_results": {"notes": ["The conductivity isn't settled, since at 300 K the calculated widths of its phonons are on average 8.8% of their frequencies, and we trust this perturbation theory only up to 8%. The fitted force constants give no imaginary phonon.", "The mesh of phonons is too coarse for it. The solution itself came to 0.59 W/(m K), as a mean over directions. That and the figures below may be far off, and count as no values. In our tests, crystals that were too anharmonic mostly came out at 0.4 to 0.9 times their measured conductivities, but CuI at 4 times. The force constants were fitted to the forces in 58 randomly displaced supercells, with Born charges found by perturbation theory in our DFT code with PBEsol+U, on the crystal as relaxed in that, with a U of 3.5 eV on Fe.", "By direction, the solution came to 0.46 W/(m K) in the plane of a and b, and 0.85 along c.", "The heat capacity is 1.86 MJ/(m³ K). In displacements as large as classical thermal motion's, the cubic forces are 18% of the harmonic ones. The strongest bonds set that figure, which says little of a loosely held atom. Over all the modes, most of which carry little heat, the phonons' widths are on average 8.8% of their frequencies. Four-phonon collisions make 31% of the scattering of those that carry the heat.", "Half of the heat is carried by phonons below 32 cm⁻¹, and nine tenths below 142, in a spectrum that reaches 398 and whose widest gap runs from 302 to 355. Half is carried by free paths of over 7.1 nm, in modes that hold 0.35% of the heat capacity. Half is carried by phonons that are faster than 2.2 km/s, and half by those that live longer than 3.0 ps. These medians follow whichever modes still carry the heat, so more scattering can raise them.", "By frequency, in steps of 20 cm⁻¹ from zero, the shares of the heat are 13, 47, 16, 8, 2, 2, 2, 2, 2 and 1%, with 5% above 200. By branch, counted from the lowest at each wavevector, the first 6 carry 16, 25, 29, 2, 3 and 3%, and the other 66 together 23%.", "These are the 8 modes with the largest shares of the heat on this mesh of 225 wavevectors, each with its number of equivalent wavevectors, its frequency, speed and lifetime, and their joint share: branch 3 at q = (0, 0, 1/9), ×2, 27 cm⁻¹, 4.4 km/s, 22 ps, 15.8%; branch 3 at q = (1/5, 0, 1/9), ×12, 40 cm⁻¹, 3.2 km/s, 2.6 ps, 6.3%; branch 2 at q = (0, 0, 1/9), ×2, 16 cm⁻¹, 2.5 km/s, 27 ps, 6.2%; branch 3 at q = (1/5, 0, 0), ×6, 30 cm⁻¹, 3.2 km/s, 4.0 ps, 6.0%; branch 1 at q = (0, 0, 1/9), ×2, 16 cm⁻¹, 2.6 km/s, 20 ps, 4.9%; branch 1 at q = (1/5, 0, 1/9), ×12, 20 cm⁻¹, 2.2 km/s, 3.5 ps, 4.1%; branch 2 at q = (1/5, 0, 0), ×6, 20 cm⁻¹, 2.2 km/s, 4.9 ps, 3.7%; branch 2 at q = (1/5, 0, 1/9), ×12, 22 cm⁻¹, 1.8 km/s, 3.9 ps, 2.9%. The modes nearest Γ also stand for the longer waves that the mesh misses, so their shares, and those of the lowest frequencies, depend on the mesh. The four-phonon rates are sampled at random, so the lifetime and share of a mode that is scattered mostly that way can be far off.", "It would be 31% higher without four-phonon scattering, 1% higher with one isotope of each element, and the same by relaxation times, which treat every collision as resisting the flow. Tunnelling between modes gives 49% of it, or 0.29 W/(m K), which is left out of the shares of the heat above. Our own correction for the longest sound waves, which phono3py's mesh samples poorly, gives 9% of the conductivity. In grains of 100 nm, whose walls scatter every phonon, it is 0.54 W/(m K), or 92% as much. That includes 0.29 W/(m K) of tunnelling, which was calculated again with the walls' scattering added to the modes' widths. Of the heat in those grains, tunnelling aside, half is carried below 37 cm⁻¹ and nine tenths below 160, and the lowest three branches carry 64%. With tunnelling, the conductivity within such a grain is 0.45 W/(m K) along a, 0.45 along b and 0.71 along c. Tunnelling isn't calculated again for the mean values without four-phonon scattering and with one isotope of each element, but is held at 0.29 W/(m K).", "By the fitted force constants, the lowest optical mode at Γ is 45 cm⁻¹, moving the atoms mostly perpendicular to c, with 89% of its kinetic energy on Dy and 11% on S; and the lowest mode of the waves that double the cell, at M, is 29 cm⁻¹, moving the atoms mostly perpendicular to c, with 74% of its kinetic energy on Dy and 17% on S. Under 40 cm⁻¹ the fit can be off by tens of cm⁻¹, and can hide a weak instability. A mode can be low because its atoms are heavy, so these shares needn't show which atom is held most loosely.", "At 300 K its phonons are strongly damped. Heat then also shifts their frequencies, which is left out, and can change the value by a third or more. The 4f levels of Dy, which scatter phonons and hold heat in a real crystal, are left out.", "A separate calculation of its harmonic spectrum, by frozen waves, found no imaginary mode at its own wavevectors.", "The remaining notes are on the crystal's structure and ground state.", "The magnetic order is undecided, since the states that were compared may fill their orbitals differently.", "A distortion to a lower symmetry strains the crystal by up to 0.5% and shifts atoms by up to 0.04 Å, which is averaged out in the structure that is given.", "Without a U, the gap in r²SCAN of a compound with moments on an open d shell can be several times too narrow."]}, "run_times": {"this_property": ["Drawing of randomly displaced supercells: 2 s on 4 vCPUs (AMD EPYC).", "Our DFT code, r²SCAN single point, 62 runs (spin-polarised): from 33 s (72 atoms, 3 k-points) to 8.1 min (120 atoms, 12 k-points) on 16 vCPUs, summing to 2.2 h.", "Our DFT code, PBEsol+U single point, 2 runs (24 atoms, 24 k-points, spin-polarised): 27 to 44 s each on 16 vCPUs (AMD EPYC).", "Our DFT code, PBEsol+U single point, 2 runs (24 atoms, 12 k-points, spin-polarised, light settings): 34 to 39 s each on 4 vCPUs (Intel Xeon).", "Our DFT code, PBEsol+U search for the lowest filling of the orbitals, 2 runs (24 atoms, 9 k-points, spin-polarised, light settings): 45 to 64 s each on 4 vCPUs (Intel Xeon).", "Our DFT code, PBEsol+U relaxation, 2 runs (24 atoms, spin-polarised): 5.5 min (90 k-points, 2 steps) and 8.0 min (24 k-points, 14 steps) on 16 vCPUs (AMD EPYC).", "Our DFT code, PBEsol+U single point with band energies, 6 runs (24 atoms, 90 k-points, spin-polarised): from 72 s (bands at 7 k-points) to 2.9 min (bands at 90 k-points) on 16 vCPUs (AMD EPYC), summing to 12 min.", "Our DFT code, PBEsol+U DFPT permittivity and Born charges with their ground state (24 atoms, 36 k-points, 288-point k-mesh for the field's response in a reduced basis, spin-polarised): 9.8 min on 32 vCPUs (Intel Xeon).", "phono3py and FourPhonon, phonon Boltzmann transport with three-phonon scattering and randomly sampled four-phonon processes, after a fit of force constants to given forces (24 atoms, 225 three-phonon q-points): 4.7 min on 16 vCPUs (AMD EPYC).", "Together these used 48 vCPU-hours."]}}